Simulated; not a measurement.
{"formula": "FrPbF5", "space_group": "Imma", "property": "band gap", "method": {"name": "HSE06, without phonons or spin–orbit coupling, but for the values that name the coupling", "program": "dft", "known_error": "In our tests on ten halides of Tl or Pb, HSE06 without spin–orbit coupling missed the measured gap by 0.3 eV on average, either way."}, "notes": ["The change that spin–orbit coupling makes to the gap is from HSE06 made self-consistent with it.", "The remaining notes are on the crystal's structure and ground state.", "Nearly all the compounds of Fr from which the hull is built are copies of like elements' compounds, so a missing competing phase is likelier than usual."], "values": {"band_gap_eV": 4.63, "gap_type": "direct", "valence_top_at": "Γ", "conduction_bottom_at": "Γ", "least_direct_gap_eV": 4.63, "band_gap_with_spin_orbit_eV": 4.34, "least_direct_gap_with_spin_orbit_eV": 4.34}, "structure": {"cell": {"a": 8.531, "b": 8.691, "c": 8.57}, "sites": [["Fr", "4e", 0, 0.25, 0.7217], ["Pb", "4c", 0.25, 0.25, 0.25], ["F", "4e", 0, 0.25, 0.3089], ["F", "8g", 0.25, 0.0155, 0.25], ["F", "8i", 0.2068, 0.25, 0.0165]], "relaxed_in": "r²SCAN", "starting_structure": "a guess, made by putting other elements into another crystal's structure, with its cell estimated from like compounds, by learned potentials and a fit to DFT's volumes"}, "ground_state": {"method": "r²SCAN", "program": "dft", "energy_above_hull_meV_per_atom": 0, "band_gap_eV": 3.59, "band_gap_with_spin_orbit_eV": 3.36, "magnetic_order": "none"}, "notes_on_the_results": {"notes": ["The remaining notes are on the crystal's structure and ground state.", "The crystal's relaxation began in space group C2/c with 14 atoms in the primitive cell, and ended within 0.03 Å of the higher symmetry of space group Imma."]}, "run_times": {"this_property": ["HSE06 single point with band energies (14 atoms, 3×3×3 k-mesh, bands at 5 k-points): 19 s on 16 vCPUs (Intel Xeon).", "HSE06 single point (14 atoms, 16 k-points): 12 s on 16 vCPUs (Intel Xeon).", "HSE06+SOC single point (14 atoms, 16 k-points): 4.9 min on 32 vCPUs (Intel Xeon).", "Together these used 2.8 vCPU-hours."]}}